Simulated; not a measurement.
{"series": "Loss of X from ReO3X as a radical, in the gas", "what_changes": "the ligand X", "about": "These values are gathered from the members' own records, and the series may have further members that aren't given here. A pair of members is compared in the methods that have both. The methods disagree on it if two put it in opposite orders, each by more than any stated margin, and it's otherwise too close to tell if one is within that margin. Signs are counted likewise. A percentage is null where the mean size is within the margin. Agreement between methods doesn't show that they're right.", "quantities": [{"quantity": "the reaction's enthalpy at 298 K, in kJ/mol", "methods_and_checks": ["Single points, in Gaussian bases, on PBE0-D3(BJ) structures, with shared vibrational and spin–orbit terms. CCSD(T) is in a triple-zeta basis, with MP2's correction to quadruple zeta. A member may never have been made. The check that follows covers only the members that are marked as within it. On 30 measured transition metals' bond enthalpies (nearly all to F, Cl or methyl, and none of them to Zr or Hf), ωB97M-V is off by a mean of 18 kJ/mol (4.8%), and passes the marks that were set beforehand."], "members": [{"member": "ReO3H (X = H)", "ωB97M-V": 336.5, "PBE0-D3(BJ)": 330.4, "r²SCAN-D4": 336.8, "ωB97M(2)": 341.4, "CCSD(T)": 339.2}, {"member": "ReO3Me (X = Me)", "note": "It's within the check.", "ωB97M-V": 332.7, "PBE0-D3(BJ)": 335.6, "r²SCAN-D4": 327.6, "ωB97M(2)": 341.1, "CCSD(T)": 331.8}, {"member": "ReO3Et (X = Et)", "note": "It's within the check.", "ωB97M-V": 320.2, "PBE0-D3(BJ)": 322.1, "r²SCAN-D4": 314.2, "ωB97M(2)": 331.4, "CCSD(T)": 324.1}, {"member": "ReO3F (X = F)", "note": "It's within the check.", "ωB97M-V": 512.4, "PBE0-D3(BJ)": 515.4, "r²SCAN-D4": 540.5, "ωB97M(2)": 521.2, "CCSD(T)": 516.2}, {"member": "ReO3Cl (X = Cl)", "note": "It's within the check.", "ωB97M-V": 393.7, "PBE0-D3(BJ)": 407.2, "r²SCAN-D4": 422.7, "ωB97M(2)": 409.0, "CCSD(T)": 397.8}, {"member": "ReO3Br (X = Br)", "note": "It's within the check.", "ωB97M-V": 324.4, "PBE0-D3(BJ)": 347.7, "r²SCAN-D4": 363.1, "ωB97M(2)": 353.2, "CCSD(T)": 343.8}, {"member": "ReO3I (X = I)", "note": "It's within the check.", "ωB97M-V": 256.0, "PBE0-D3(BJ)": 282.5, "r²SCAN-D4": 292.7, "ωB97M(2)": 290.5, "CCSD(T)": 280.3}, {"member": "ReO3(NH2) (X = NH2, amido)", "ωB97M-V": 378.0, "PBE0-D3(BJ)": 385.0, "r²SCAN-D4": 387.0, "ωB97M(2)": 388.8, "CCSD(T)": 378.3}, {"member": "ReO3(NEtMe) (X = NEtMe, ethylmethylamido)", "ωB97M-V": 340.7, "PBE0-D3(BJ)": 349.3, "r²SCAN-D4": 349.2, "ωB97M(2)": 361.5, "CCSD(T)": 355.3}, {"member": "ReO3(NEt2) (X = NEt2, diethylamido)", "ωB97M-V": 341.1, "PBE0-D3(BJ)": 349.9, "r²SCAN-D4": 349.6, "ωB97M(2)": 362.4, "CCSD(T)": 356.5}, {"member": "ReO3(OH) (X = OH, hydroxo)", "ωB97M-V": 431.6, "PBE0-D3(BJ)": 437.1, "r²SCAN-D4": 451.0, "ωB97M(2)": 443.9, "CCSD(T)": 436.6}, {"member": "ReO3(OMe) (X = OMe, methoxo)", "ωB97M-V": 385.1, "PBE0-D3(BJ)": 388.5, "r²SCAN-D4": 399.3, "ωB97M(2)": 403.6, "CCSD(T)": 400.8}, {"member": "ReO3(OEt) (X = OEt, ethoxo)", "ωB97M-V": 389.4, "PBE0-D3(BJ)": 393.2, "r²SCAN-D4": 403.6, "ωB97M(2)": 409.2, "CCSD(T)": 407.0}, {"member": "ReO3(OiPr) (X = OiPr, isopropoxo)", "ωB97M-V": 402.1, "PBE0-D3(BJ)": 406.2, "r²SCAN-D4": 416.3, "ωB97M(2)": 421.3, "CCSD(T)": 417.8}, {"member": "ReO3(OtBu) (X = OtBu, tert-butoxo)", "ωB97M-V": 406.9, "PBE0-D3(BJ)": 411.0, "r²SCAN-D4": 420.9, "ωB97M(2)": 426.6, "CCSD(T)": 422.7}], "agreement": {"margin": 4.0, "all methods": {"on_each_member's_sign": {"agree": 15, "disagree": 0}, "on_each_pair's_order": {"agree": 94, "disagree": 7, "too_close_to_tell": 4}}, "PBE0-D3(BJ) against ωB97M-V": {"on_each_member's_sign": {"agree": 15, "disagree": 0}, "on_each_pair's_order": {"agree": 96, "disagree": 2, "too_close_to_tell": 7}, "mean_difference": 7.35, "mean_absolute_difference_as_percent_of_the_mean_size": 2.2, "mean_absolute_difference_in_changes_between_members_as_percent_of_their_mean_size": 13.2}, "r²SCAN-D4 against ωB97M-V": {"on_each_member's_sign": {"agree": 15, "disagree": 0}, "on_each_pair's_order": {"agree": 97, "disagree": 5, "too_close_to_tell": 3}, "mean_difference": 14.9, "mean_absolute_difference_as_percent_of_the_mean_size": 4.4, "mean_absolute_difference_in_changes_between_members_as_percent_of_their_mean_size": 23.9}, "ωB97M(2) against ωB97M-V": {"on_each_member's_sign": {"agree": 15, "disagree": 0}, "on_each_pair's_order": {"agree": 100, "disagree": 2, "too_close_to_tell": 3}, "mean_difference": 17.0, "mean_absolute_difference_as_percent_of_the_mean_size": 4.6, "mean_absolute_difference_in_changes_between_members_as_percent_of_their_mean_size": 13.7}, "CCSD(T) against ωB97M-V": {"on_each_member's_sign": {"agree": 15, "disagree": 0}, "on_each_pair's_order": {"agree": 99, "disagree": 3, "too_close_to_tell": 3}, "mean_difference": 10.5, "mean_absolute_difference_as_percent_of_the_mean_size": 2.9, "mean_absolute_difference_in_changes_between_members_as_percent_of_their_mean_size": 13.9}}}, {"quantity": "the length of the bond that breaks, in Å", "methods_and_checks": ["Relaxed in PBE0-D3(BJ), in the DFT code. On 33 measured gas-phase bond lengths, PBE0-D3(BJ) is off by a mean of 0.009 Å (0.5%), and passes the marks that were set beforehand."], "members": [{"member": "ReO3H (X = H)", "PBE0-D3(BJ)": 1.666}, {"member": "ReO3Me (X = Me)", "PBE0-D3(BJ)": 2.067}, {"member": "ReO3Et (X = Et)", "PBE0-D3(BJ)": 2.073}, {"member": "ReO3F (X = F)", "PBE0-D3(BJ)": 1.833}, {"member": "ReO3Cl (X = Cl)", "PBE0-D3(BJ)": 2.223}, {"member": "ReO3Br (X = Br)", "PBE0-D3(BJ)": 2.369}, {"member": "ReO3I (X = I)", "PBE0-D3(BJ)": 2.575}, {"member": "ReO3(NH2) (X = NH2, amido)", "PBE0-D3(BJ)": 1.905}, {"member": "ReO3(NEtMe) (X = NEtMe, ethylmethylamido)", "PBE0-D3(BJ)": 1.895}, {"member": "ReO3(NEt2) (X = NEt2, diethylamido)", "PBE0-D3(BJ)": 1.889}, {"member": "ReO3(OH) (X = OH, hydroxo)", "PBE0-D3(BJ)": 1.857}, {"member": "ReO3(OMe) (X = OMe, methoxo)", "PBE0-D3(BJ)": 1.838}, {"member": "ReO3(OEt) (X = OEt, ethoxo)", "PBE0-D3(BJ)": 1.835}, {"member": "ReO3(OiPr) (X = OiPr, isopropoxo)", "PBE0-D3(BJ)": 1.832}, {"member": "ReO3(OtBu) (X = OtBu, tert-butoxo)", "PBE0-D3(BJ)": 1.828}]}]}